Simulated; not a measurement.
{"formula": "Nb2WMo8", "space_group": "C2/m", "property": "Bader charges", "method": {"name": "r²SCAN, with Bader's analysis of the density", "program": "our DFT code", "known_error": "In our tests on over 100 crystals, our DFT code's and VASP's mean charges of an element differed by 0.01 e in the median, and by about 0.3 e at most, in perchlorates, where our DFT code's match a calculation with all the electrons."}, "notes": ["Sites are numbered by element in the order of the structure's list, and are given only where an element's atoms differ by 0.05 e or more.", "A Bader charge is not an oxidation state: in a salt it's usually smaller, and in an alloy it also counts how the atoms share the space.", "Our own script averages the atoms' charges, and gives any maximum of the density on a bond between two like atoms of a non-metal or metalloid to those atoms.", "Electrons between the atoms, as in an electride, count as an atom's unless the density has a maximum there.", "The values leave out spin–orbit coupling."], "structure": {"cell": {"a": 16.217, "b": 3.174, "c": 7.106, "beta": 105.3}, "sites": [["Nb", "4i", 0.2741, 0, 0.3604], ["W", "2a", 0, 0, 0], ["Mo", "4i", 0.0888, 0, 0.4507], ["Mo", "4i", 0.1801, 0, 0.9104], ["Mo", "4i", 0.3653, 0, 0.8231], ["Mo", "4i", 0.4558, 0, 0.2741]], "relaxed_in": "r²SCAN", "starting_structure": "a calculated one from the Alexandria database"}, "values": {"mean_charges_e": {"Nb": 0.52, "W": -0.13, "Mo": -0.11}, "charges_of_unlike_sites_e": {"Mo1": -0.16, "Mo2": -0.14, "Mo3": -0.14, "Mo4": 0.0}, "mean_basin_volumes_Å3": {"Nb": 15.0, "W": 16.9, "Mo": 16.2}}, "ground_state": {"method": "r²SCAN", "program": "our DFT code", "energy_above_hull_meV_per_atom": 16, "magnetic_order": "none"}, "run_times": {"this_property": ["Our DFT code, r²SCAN single point with Bader charges (11 atoms, 560 k-points): 19 s on 16 vCPUs (AMD EPYC)."]}}